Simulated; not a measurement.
{"formula": "WMo3Te2Se6", "space_group": "P3m1", "property": "orbital make-up of the electronic states", "method": {"name": "r²SCAN+rVV10, with Löwdin's projections of the states", "program": "our DFT code", "known_error": "In our tests on 61 crystals, our DFT code and VASP agreed within 0.05 eV on a centre and 1 point on a share nine times in ten, but another choice of orbitals often changes a share by 10 to 60% of itself, and typically moves a centre by 0.1 eV, or by 0.3 for an early metal's d and 0.7 for a metal's p."}, "notes": ["Our DFT code projects the states on free atoms' orbitals, made orthogonal by Löwdin's method, and our own script averages over energy, so counts and shares are approximate.", "A shell's centre is the mean energy of the middle 80% of its filled states, over all its element's atoms, and its marks are the means around their 10% and 90% points. Its count includes its share of the bonds, so a formally empty shell has one too.", "Energies are from the valence-band top, and states are counted down to −17 eV. A shell may have gaps between its marks, so its centre is a mean and needn't be a level. Weight in a distant band can pull a mark far out, and the centre too.", "The shares of the highest filled and the lowest empty state are means over any states that are degenerate with them. Those within 0.3 eV can differ, since a flatter band nearby can outweigh that state.", "The rest of the states lies in shells that aren't named, such as most elements' outer s, or in no orbital, as between the atoms. Most metals' empty p shells aren't projected on, so their neighbours' counts and shares take in part of that weight.", "These states are calculated without spin–orbit coupling, which would split Se 4p, Te 5p and W 5d.", "The remaining notes are on the crystal's structure and ground state.", "Without spin–orbit coupling, a narrow gap in r²SCAN+rVV10 of a compound of Sb, Te, Hg or Tl can be too wide as well as too narrow."], "structure": {"cell": {"a": 3.358, "c": 26.798}, "sites": [["W", "1a", 0, 0, 0], ["Mo", "1a", 0, 0, 0.4854], ["Mo", "1b", "1/3", "2/3", 0.243], ["Mo", "1b", "1/3", "2/3", 0.7423], ["Te", "1a", 0, 0, 0.6726], ["Te", "1a", 0, 0, 0.8119], ["Se", "1a", 0, 0, 0.1818], ["Se", "1a", 0, 0, 0.3042], ["Se", "1b", "1/3", "2/3", 0.0614], ["Se", "1b", "1/3", "2/3", 0.4243], ["Se", "1b", "1/3", "2/3", 0.5467], ["Se", "1b", "1/3", "2/3", 0.9386]], "relaxed_in": "r²SCAN+rVV10", "starting_structure": "a calculated one from the Alexandria database"}, "values": {"filled_shells": {"W 5d": {"electrons_per_atom": 5.0, "centre_eV": -3.39, "lower_mark_eV": null, "upper_mark_eV": -1.1}, "Mo 4d": {"electrons_per_atom": 5.3, "centre_eV": -2.97, "lower_mark_eV": -7.3, "upper_mark_eV": -0.9}, "Te 5s": {"electrons_per_atom": 1.8, "centre_eV": -11.37, "lower_mark_eV": -12.9, "upper_mark_eV": -6.2}, "Te 5p": {"electrons_per_atom": 4.0, "centre_eV": -3.26, "lower_mark_eV": -5.9, "upper_mark_eV": -0.8}, "Se 4p": {"electrons_per_atom": 4.2, "centre_eV": -3.87, "lower_mark_eV": -6.1, "upper_mark_eV": -1.8}}, "shares_within_0.3_eV_of_the_valence_band_top_percent": {"Te 5p": 49, "Mo 4d": 44, "W 5d": 1, "Se 4p": 1, "the rest": 4}, "shares_within_0.3_eV_of_the_conduction_band_bottom_percent": {"Mo 4d": 69, "Se 4p": 19, "Te 5p": 3, "W 5d": 3, "the rest": 6}, "shares_of_the_highest_filled_state_percent": {"Te 5p": 90, "Mo 4d": 7, "the rest": 3}, "shares_of_the_lowest_empty_state_percent": {"Mo 4d": 82, "Se 4p": 11, "the rest": 7}}, "ground_state": {"method": "r²SCAN+rVV10", "program": "our DFT code", "energy_above_hull_meV_per_atom": 25, "magnetic_order": "none"}, "notes_on_the_results": {"notes": ["Part of W 5d lies far down, among the s bands, which pull its lower mark down to −8.3 eV, so that isn't given as a value."]}, "run_times": {"this_property": ["Our DFT code, r²SCAN+rVV10 single point with density of states (12 atoms, 300 k-points, 1,083-point k-mesh for the density of states): 49 s on 16 vCPUs (AMD EPYC)."]}}